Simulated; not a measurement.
{"formula": "ScMn2Ge2", "space_group": "I4/mmm", "property": "magnetocrystalline anisotropy and orbital moments", "method": {"name": "r²SCAN with spin–orbit coupling, in the projected form, by second variation, summed by tetrahedra", "program": "dft", "known_error": "On 20 ferromagnetic metals in our tests, given their measured structures and orders, it had the measured easy direction for 16 and the anisotropy constant within a factor of two for 10, but another order can reverse its sign. r²SCAN has no unique form for spins that can tilt. On 60 random magnets with small cells, in the DFT code but with smearing, older PAW data and coarser k-meshes, the spin–orbit part in its multicollinear form, which we trust less, differed from the projected form's by a median of 21%, and had the other sign for 6. In the projected form, second variation came within 10% of self-consistent runs for 56 of the 58 of those that had both."}, "notes": ["In the calculated order, spins are opposed in half of the Mn–Mn pairs at 2.76 Å and in half at 3.90 Å. The real crystal's pattern can be another.", "The anisotropy is for 0 K, and includes the dipolar energy. We haven't tested the orbital moments against measurements.", "The remaining notes are on the crystal's structure and ground state.", "r²SCAN can give a metal moments that are too large, or that the real one lacks, and can choose the wrong order.", "r²SCAN's large moments on Mn made several metals' volumes over 5% too large in our tests."], "caution": "The crystal's structure or ground state is in some doubt; see the notes after the results.", "values": {"anisotropy_constant_MJ_per_m3": 0.2, "anisotropy_energy_meV_per_magnetic_atom": 0.051, "easy_axis": "[0 1 −0.88]", "hard_axis": "[0 1 0.14]", "direction_is_clear_of_the_k_point_error": true, "orbital_moments_μB": {"spins along [0 1 −0.88]": {"Sc": -0.002, "Mn": 0.013}, "spins along a": {"Sc": -0.002, "Mn": 0.014}}}, "structure": {"cell": {"a": 3.897, "c": 10.931}, "sites": [["Sc", "2a", 0, 0, 0], ["Mn", "4d", 0, 0.5, 0.25], ["Ge", "4e", 0, 0, 0.3897]], "relaxed_in": "r²SCAN", "starting_structure": "a calculated one from the Alexandria database"}, "ground_state": {"method": "r²SCAN", "program": "dft", "energy_above_hull_meV_per_atom": 40, "magnetic_order": "antiferromagnetic"}, "notes_on_the_results": {"notes": ["Spin–orbit coupling is added to the collinear state by second variation. In r²SCAN the spin moments within atomic spheres are Sc ±0.07, Mn ±3.30, Ge ±0.03 μB.", "The easiest direction is [0 1 −0.88]. Spins along a cost 0.051 meV per magnetic atom more, and along [0 1 0.14], the hardest, 0.168. The barrier between the first two is K = 0.196 MJ/m³, to within about 0.010 from the k-points and how they are summed. The order has less symmetry than the crystal, and this is for the domain whose spins are reversed by the shortest step along b and kept by that along a.", "In meV per magnetic atom, the energy along a less that along [0 1 −0.88] is made of +0.080 from spin–orbit coupling in second variation with smearing, −0.005 from removing the smearing and −0.024 from the dipolar fields between the atoms (without a sample's shape). Half the change in each element's spin–orbit energy is Sc +0.006, Mn +0.049, Ge +0.024. That splits what two elements cause together equally between them, and would add up to the first part if second order were exact.", "Orbital moments are means over a site's atoms, projected on orthogonalised (Löwdin) atomic orbitals, in second variation, and positive where parallel to the atom's spin.", "The dipolar part is summed over the spin density of the run without spin–orbit coupling. It leaves out each atom's field on itself, taking an atom to be all the points that lie nearest to it. With touching spheres as the atoms, it would be −0.022 meV per magnetic atom, in place of −0.024.", "In its projected form, r²SCAN sees the spin density only along the direction that is being tested, so a tilt of the spins away from that direction has no exchange field.", "The finest k-mesh has 2,304 points. The directions' energies are summed on it by tetrahedra, which have no smearing but converge more slowly with the k-mesh. The density, the spin and orbital moments and the elements' shares have a Gaussian smearing of 0.1 eV. The PAW data and the cutoff, of 528 eV, are the defaults of the DFT code.", "The remaining notes are on the crystal's structure and ground state.", "In its magnetic order, a distortion strains the crystal by up to 0.9% and shifts atoms by up to 0.03 Å, which is averaged out in the structure that is given."]}, "run_times": {"this_property": ["r²SCAN single point (10 atoms, 288 k-points, spin-polarised): 40 s on 8 vCPUs (Intel Xeon).", "NumPy and SciPy, dipolar sum over the spin density: 6 s on 8 vCPUs (Intel Xeon).", "r²SCAN single point with force-theorem magnetic anisotropy, continued from the converged state (10 atoms, 288 k-points, 2,304-point k-mesh for the non-self-consistent bands, spin-polarised): 10 min on 8 vCPUs (Intel Xeon).", "Together these used 88 vCPU-minutes."]}}